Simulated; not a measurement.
{"formula": "K3NaZr2Te6", "space_group": "C2/m", "property": "relaxed structure and formation energy", "method": {"name": "r²SCAN+rVV10", "program": "dft"}, "notes": ["A learned potential took the relaxation's first steps, and DFT finished it. No distortion of lower symmetry was looked for, except any that an order of spins or orbitals brings, so the crystal may be unstable against one.", "The values with spin–orbit coupling rest on a further run, with no atom moved. All the others leave it out.", "The hull is built from a list of measured and predicted phases of these elements, in the same method. Most of those were relaxed by a learned potential and then loosely by DFT, which in a few left the potential's cell as it was.", "In our tests the cohesive energies of 22 transition metals missed by 0.4 eV per atom on average, and a compound carries its elements' errors in proportion.", "A label such as K1 counts that element's sites, in the structure's order.", "The formation energy is relative to bcc K, bcc Na, ω-Zr (lower in r²SCAN+rVV10 than its usual form) and trigonal Te.", "Our list of phases has no other structure of this formula, so none was compared.", "Without spin–orbit coupling, a narrow gap in r²SCAN+rVV10 of a compound of Sb, Te, Hg or Tl can be too wide as well as too narrow.", "With spin–orbit coupling a gap in r²SCAN+rVV10 is usually too narrow, so it needn't be nearer the real one than the gap without."], "values": {"formation_energy_eV_per_atom": -1.206, "energy_above_hull_meV_per_atom": 0, "cohesive_energy_eV_per_atom": 3.78, "band_gap_eV": 1.14, "gap_is_direct": false, "least_direct_gap_eV": 1.35, "density_g_per_cm3": 4.54, "volume_Å3_per_atom": 33.18, "magnetic_order": "none", "formation_energy_with_spin_orbit_eV_per_atom": -1.2, "band_gap_with_spin_orbit_eV": 0.89, "least_direct_gap_with_spin_orbit_eV": 1.1, "dimensions_of_bonding": 3, "is_polar": false, "nearest_neighbours_Å": {"Zr–Te": 2.93, "Na–Te": 3.15, "K–Te": 3.35}, "neighbours": {"K1": "6 Te (2 at 3.35 and 4 at 3.52 Å) [KTe₆ octahedron, angles 76 to 104°]", "K2": "6 Te (2 at 3.40, 2 at 3.47 and 2 at 3.53 Å) [KTe₆ octahedron, angles 75 to 108°]", "Na": "6 Te (2 at 3.15 and 4 at 3.19 Å) [NaTe₆ octahedron, angles 84 to 96°]", "Zr": "6 Te (2 at 2.93 and 4 at 2.94 Å) [ZrTe₆ octahedron, angles 82 to 94°]", "Te1": "2 Zr at 2.94 Å, 1 Na at 3.15 Å and 3 K (1 at 3.35 and 2 at 3.47 Å)", "Te2": "2 Zr at 2.93 and 2.94 Å, 1 Na at 3.19 Å and 3 K (1 at 3.40, 1 at 3.52 and 1 at 3.53 Å)"}, "lowest_mixture_of_other_formulas": [{"formula": "K2ZrTe3", "space_group": "P2_1/m", "share_of_atoms": 0.5, "formation_energy_eV_per_atom": -1.216, "structure_is_from": "OQMD"}, {"formula": "KNaZrTe3", "space_group": "C2/m", "share_of_atoms": 0.5, "formation_energy_eV_per_atom": -1.174, "structure_is_from": "OQMD"}], "energy_above_that_mixture_meV_per_atom": -12}, "structure": {"cell": {"a": 7.567, "b": 13.126, "c": 8.405, "beta": 107.47}, "sites": [["K", "2a", 0, 0, 0], ["K", "4g", 0, 0.3444, 0], ["Na", "2d", 0, 0.5, 0.5], ["Zr", "4h", 0, 0.169, 0.5], ["Te", "4i", 0.2093, 0, 0.7003], ["Te", "8j", 0.2511, 0.1795, 0.293]], "relaxed_in": "r²SCAN+rVV10", "before_relaxation": {"source": "a calculated one from the Open Quantum Materials Database", "space_group": "C2/m", "cell": {"a": 7.639, "b": 13.279, "c": 8.533, "beta": 107.46}, "sites": [["K", "2a", 0, 0, 0], ["K", "4g", 0, 0.3446, 0], ["Na", "2d", 0, 0.5, 0.5], ["Zr", "4h", 0, 0.1694, 0.5], ["Te", "4i", 0.2051, 0, 0.6981], ["Te", "8j", 0.2498, 0.1814, 0.2951]]}}, "notes_on_the_results": {"notes": ["Through its 6 Te, Na shares edges with 6 Zr. Through its 6 Te, Zr shares edges with 3 Na and 3 Zr. That count leaves out K.", "The relaxed crystal is itself among the listed phases, one from OQMD.", "No moments survive from a start with parallel spins.", "The band gap is indirect, from Γ to the zone-boundary point k = (0, 1, 0). The least direct gap lies at Γ. Here k is in the reciprocal axes of the conventional cell."], "on_the_method": {"known_error": "On compounds with a large volume per atom in our tests, it missed measured formation enthalpies by 0.06 eV per atom and volumes by 1.7% on average. Its competing phases and elements may have used any of our builds. Put on one zero, their energies agreed within 0.13 meV per atom in nine of ten, but about one magnetic run in fifty ended in another state."}}, "run_times": {"relaxation_and_ground_state": ["The learned potential PET-MAD, first guess at the structure, which DFT may not use (12 atoms): 15 s on 4 vCPUs (AMD EPYC).", "r²SCAN+rVV10 single point, 2 runs (12 atoms, 3×3×3 k-mesh): 12 s and 23 s (spin-polarised) on 4 vCPUs (Intel Xeon).", "r²SCAN+rVV10 single point (12 atoms, 100 k-points): 13 s on 16 vCPUs (Intel Xeon).", "r²SCAN+rVV10 relaxation (12 atoms, 3×3×3 k-mesh, 5 steps): 6 s on 16 vCPUs (Intel Xeon).", "r²SCAN+rVV10 single point with band energies, 2 runs (12 atoms, 3×3×3 k-mesh): 9 s (bands at 77 k-points) and 17 s (bands at 53 k-points) on 16 vCPUs.", "r²SCAN+rVV10 single point with band energies (12 atoms, 3×3×3 k-mesh, bands at 17 k-points): 19 s on 4 vCPUs (Intel Xeon).", "r²SCAN+rVV10+SOC single point with band energies, 2 runs (12 atoms, 3×3×3 k-mesh): 9 s (with a search for the band edges over many further k-points) and 23 s (bands at 12 k-points) on 16 vCPUs.", "Together these used 25 vCPU-minutes."]}}